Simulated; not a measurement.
{"formula": "C25H30Ag2B2F8N10O2", "space_group": "P1", "property": "relaxed structure and formation energy", "method": {"name": "r²SCAN+rVV10", "program": "dft", "known_error": "On molecular and organic crystals with hydrogen in our tests, none with a Hubbard U, it put 14 formation energies 0.1 eV per atom below their measured enthalpies, and made volumes 5% too small, on average. Its competing phases and elements may have used any of our builds. Put on one zero, their energies agreed within 0.13 meV per atom in nine of ten, but about one magnetic run in fifty ended in another state."}, "notes": ["The hull is built from a list of measured and predicted phases of these elements, in the same method. Most of those were relaxed by a learned potential and then loosely by DFT, which in a few left the potential's cell as it was.", "In our tests the cohesive energies of 22 transition metals missed by 0.4 eV per atom on average, and a compound carries its elements' errors in proportion.", "The formation energy leaves out zero-point energy, which matters with so much hydrogen.", "The cohesive energy is relative to free atoms, and not to free molecules.", "An organic compound can lie far above the hull and still keep, since its bonds change only over high barriers.", "The groups are judged by their atoms' distances, and leave out bonds to metals.", "A label such as Ag1 counts that element's sites, in the structure's order.", "Our list of phases has no other structure of this formula, so none was compared.", "r²SCAN+rVV10 puts Cu's and Ag's filled d levels too high, so such a compound's gap is typically 0.6 to 1.1 eV too narrow, and can close."], "caution": "Some of these results are doubtful; see the notes after them.", "structure": {"cell": {"a": 7.798, "b": 8.133, "c": 12.384, "alpha": 80.3, "beta": 76.36, "gamma": 76.22}, "sites": [["Ag", "1a", -0.0028, 0.0038, 0.0013], ["Ag", "1a", 0.291, 0.6407, 0.1273], ["B", "1a", 0.4566, 0.0604, 0.4132], ["B", "1a", 0.9485, 0.5395, 0.6298], ["C", "1a", 0.0018, 0.5403, 0.0147], ["C", "1a", 0.1344, 0.1111, 0.7398], ["C", "1a", 0.1248, 0.6088, 0.919], ["C", "1a", 0.2585, 0.168, 0.7891], ["C", "1a", 0.2959, 0.1958, 0.0728], ["C", "1a", 0.3406, 0.2128, 0.9474], ["C", "1a", 0.3962, 0.704, 0.7358], ["C", "1a", 0.4023, 0.2318, 0.7189], ["C", "1a", 0.4034, 0.5754, 0.3767], ["C", "1a", 0.4597, 0.5686, 0.4801], ["C", "1a", 0.4868, 0.2793, 0.8832], ["C", "1a", 0.5178, 0.2876, 0.7675], ["C", "1a", 0.5138, 0.7783, 0.8848], ["C", "1a", 0.6135, 0.8669, 0.1405], ["C", "1a", 0.6228, 0.8555, 0.0205], ["C", "1a", 0.6492, 0.8357, 0.8027], ["C", "1a", 0.7648, 0.9115, 0.8384], ["C", "1a", 0.7764, 0.3731, 0.0864], ["C", "1a", 0.7945, 0.3841, 0.1937], ["C", "1a", 0.8798, 0.4534, 0.9951], ["C", "1a", 0.9017, 0.0159, 0.6429], ["C", "1a", 0.9141, 0.4793, 0.2062], ["C", "1a", 0.9933, 0.9488, 0.2702], ["C", "1a", 0.9772, 0.9595, 0.3867], ["C", "1a", 0.93, 0.508, 0.3196], ["O", "1a", 0.3966, 0.2848, 0.1143], ["O", "1a", 0.8814, 0.3733, 0.4013], ["N", "1a", 0.0093, 0.94, 0.1763], ["N", "1a", 0.0135, 0.0366, 0.8048], ["N", "1a", 0.0162, 0.5547, 0.1187], ["N", "1a", 0.2294, 0.1584, 0.9011], ["N", "1a", 0.2589, 0.6597, 0.9365], ["N", "1a", 0.3605, 0.5819, 0.2929], ["N", "1a", 0.3864, 0.7125, 0.854], ["N", "1a", 0.4998, 0.7885, 0.9941], ["N", "1a", 0.7532, 0.9193, 0.9475], ["N", "1a", 0.8937, 0.986, 0.7627], ["H", "1a", 0.0268, 0.9412, 0.5997], ["H", "1a", 0.1047, 0.978, 0.4001], ["H", "1a", 0.0685, 0.5187, 0.3159], ["H", "1a", 0.0994, 0.6063, 0.8365], ["H", "1a", 0.1515, 0.1345, 0.6496], ["H", "1a", 0.1505, 0.2417, 0.0998], ["H", "1a", 0.3588, 0.8306, 0.6912], ["H", "1a", 0.3226, 0.0597, 0.104], ["H", "1a", 0.3558, 0.5301, 0.5491], ["H", "1a", 0.3055, 0.6264, 0.7282], ["H", "1a", 0.3845, 0.2473, 0.1942], ["H", "1a", 0.4219, 0.2343, 0.629], ["H", "1a", 0.5329, 0.645, 0.6976], ["H", "1a", 0.4923, 0.832, 0.1937], ["H", "1a", 0.4782, 0.6948, 0.4878], ["H", "1a", 0.5877, 0.4764, 0.4786], ["H", "1a", 0.573, 0.3238, 0.9237], ["H", "1a", 0.6315, 0.338, 0.7166], ["H", "1a", 0.6631, 0.8221, 0.716], ["H", "1a", 0.6187, 0.9956, 0.1516], ["H", "1a", 0.6803, 0.3039, 0.075], ["H", "1a", 0.7309, 0.7831, 0.1679], ["H", "1a", 0.7167, 0.3227, 0.2671], ["H", "1a", 0.7877, 0.9815, 0.6232], ["H", "1a", 0.8715, 0.4463, 0.9098], ["H", "1a", 0.8707, 0.0694, 0.4106], ["H", "1a", 0.8976, 0.1514, 0.6151], ["H", "1a", 0.9396, 0.3753, 0.4621], ["H", "1a", 0.8412, 0.6311, 0.3401], ["H", "1a", 0.9416, 0.8435, 0.4364], ["F", "1a", 0.059, 0.4218, 0.5571], ["F", "1a", 0.0569, 0.6304, 0.6609], ["F", "1a", 0.3396, 0.9939, 0.5061], ["F", "1a", 0.3562, 0.1329, 0.3287], ["F", "1a", 0.5253, 0.1862, 0.443], ["F", "1a", 0.5973, 0.9293, 0.3737], ["F", "1a", 0.8222, 0.6515, 0.5737], ["F", "1a", 0.8588, 0.451, 0.7248]], "relaxed_in": "r²SCAN+rVV10", "before_relaxation": {"source": "a measured one from the Crystallography Open Database", "space_group": "P1", "cell": {"a": 7.918, "b": 8.328, "c": 12.571, "alpha": 80.11, "beta": 77.31, "gamma": 77.75}, "sites": [["Ag", "1a", 0, 0, 0], ["Ag", "1a", 0.3065, 0.6311, 0.123], ["B", "1a", 0.4436, 0.0664, 0.4213], ["B", "1a", 0.9396, 0.5409, 0.6335], ["C", "1a", 0.0134, 0.5337, 0.0138], ["C", "1a", 0.1319, 0.1149, 0.7423], ["C", "1a", 0.1316, 0.6079, 0.9179], ["C", "1a", 0.2556, 0.1723, 0.7913], ["C", "1a", 0.3096, 0.1832, 0.0721], ["C", "1a", 0.3406, 0.2104, 0.9506], ["C", "1a", 0.3896, 0.7217, 0.7342], ["C", "1a", 0.3986, 0.2344, 0.7262], ["C", "1a", 0.3996, 0.5814, 0.3771], ["C", "1a", 0.4546, 0.5664, 0.4815], ["C", "1a", 0.4846, 0.2699, 0.8872], ["C", "1a", 0.5108, 0.2926, 0.7715], ["C", "1a", 0.5117, 0.7853, 0.8836], ["C", "1a", 0.6304, 0.8478, 0.1382], ["C", "1a", 0.6306, 0.8464, 0.0162], ["C", "1a", 0.643, 0.8477, 0.8027], ["C", "1a", 0.7617, 0.9145, 0.8373], ["C", "1a", 0.7766, 0.3831, 0.0865], ["C", "1a", 0.8086, 0.3852, 0.1899], ["C", "1a", 0.8876, 0.4623, 0.9954], ["C", "1a", 0.9016, 0.0164, 0.6472], ["C", "1a", 0.9379, 0.4601, 0.1987], ["C", "1a", 0.9786, 0.9464, 0.2685], ["C", "1a", 0.982, 0.9441, 0.3862], ["C", "1a", 0.9826, 0.4724, 0.3158], ["O", "1a", 0.4113, 0.2671, 0.1139], ["O", "1a", 0.8766, 0.3801, 0.3954], ["N", "1a", 0.0106, 0.9374, 0.1761], ["N", "1a", 0.0153, 0.0408, 0.8061], ["N", "1a", 0.0425, 0.5362, 0.1152], ["N", "1a", 0.2348, 0.1519, 0.9054], ["N", "1a", 0.2637, 0.6632, 0.9352], ["N", "1a", 0.3616, 0.5932, 0.2893], ["N", "1a", 0.3856, 0.7194, 0.8559], ["N", "1a", 0.5082, 0.7862, 0.9899], ["N", "1a", 0.7603, 0.9144, 0.9462], ["N", "1a", 0.8908, 0.9891, 0.7617], ["H", "1a", 0.0136, 0.9552, 0.6115], ["H", "1a", 0.0975, 0.9613, 0.3934], ["H", "1a", 0.1086, 0.4277, 0.3169], ["H", "1a", 0.1119, 0.6146, 0.8454], ["H", "1a", 0.1382, 0.1324, 0.6649], ["H", "1a", 0.1832, 0.2219, 0.1013], ["H", "1a", 0.3057, 0.8177, 0.7087], ["H", "1a", 0.338, 0.063, 0.0973], ["H", "1a", 0.3507, 0.5744, 0.5408], ["H", "1a", 0.3565, 0.6197, 0.7228], ["H", "1a", 0.3871, 0.2525, 0.183], ["H", "1a", 0.4195, 0.2354, 0.6487], ["H", "1a", 0.5081, 0.7292, 0.6925], ["H", "1a", 0.5137, 0.8365, 0.1819], ["H", "1a", 0.5179, 0.6563, 0.4802], ["H", "1a", 0.532, 0.4595, 0.494], ["H", "1a", 0.5681, 0.2964, 0.9221], ["H", "1a", 0.6021, 0.346, 0.7274], ["H", "1a", 0.6492, 0.8436, 0.7269], ["H", "1a", 0.6594, 0.9526, 0.1476], ["H", "1a", 0.6853, 0.3323, 0.0761], ["H", "1a", 0.7184, 0.7553, 0.1629], ["H", "1a", 0.7405, 0.3345, 0.2536], ["H", "1a", 0.804, 0.9766, 0.6292], ["H", "1a", 0.8728, 0.464, 0.9223], ["H", "1a", 0.8904, 0.0327, 0.4163], ["H", "1a", 0.8934, 0.1346, 0.6212], ["H", "1a", 0.896, 0.3835, 0.4578], ["H", "1a", 0.9574, 0.5898, 0.3297], ["H", "1a", 0.9602, 0.8367, 0.4268], ["F", "1a", 0.027, 0.4266, 0.5665], ["F", "1a", 0.0503, 0.6251, 0.6635], ["F", "1a", 0.3281, 0.9934, 0.5002], ["F", "1a", 0.3654, 0.1395, 0.3324], ["F", "1a", 0.5216, 0.1718, 0.4528], ["F", "1a", 0.5839, 0.9374, 0.3738], ["F", "1a", 0.806, 0.6515, 0.585], ["F", "1a", 0.8476, 0.4614, 0.7356]]}}, "values": {"formation_energy_eV_per_atom": -0.459, "energy_above_hull_meV_per_atom": 248, "cohesive_energy_eV_per_atom": 4.79, "band_gap_eV": 1.93, "gap_is_direct": false, "least_direct_gap_eV": 1.95, "density_g_per_cm3": 2.01, "volume_Å3_per_atom": 9.32, "magnetic_order": "none", "covalent_groups_of_non_metals_per_formula_unit": {"BF4": 2, "C21H24N8O2": 1, "C2H3N": 2}, "dimensions_of_bonding": 0, "is_polar": true, "nearest_neighbours_Å": {"O–H": 0.97, "C–H": 1.07, "C–N": 1.15, "N–N": 1.34, "B–F": 1.4, "Ag–N": 2.16}, "neighbours": {"Ag1": "4 N (1 at 2.16, 1 at 2.38 and 2 at 2.43 Å) [AgN₄, with angles of 66 to 172°]", "Ag2": "5 N (4 at 2.19 to 2.44 and 1 at 2.91 Å) and 1 O at 2.84 Å [1 more N at 3.27 Å]", "B1 and B2": "4 F at 1.40 to 1.42 Å", "C1, C4, C6 and C22": "1 N at 1.33 to 1.35 Å and 2 C at 1.40 to 1.50 Å", "C2 and C3": "1 H at 1.08 to 1.09 Å, 1 N at 1.29 Å and 1 C at 1.45 to 1.46 Å (N–C–C 119°)", "C5 and C25": "2 H at 1.09 to 1.10 Å (106 to 107° apart), 1 O at 1.41 to 1.42 Å and 1 C at 1.50 Å (O–C–C 111°)", "C7 and C21": "3 H at 1.08 to 1.09 Å and 1 N at 1.45 to 1.46 Å", "C8, C11, C12, C16, C18, C19 and C20": "1 H at 1.07 to 1.09 Å and 2 C at 1.39 to 1.40 Å (C–C–C 117 to 119°)", "C9 and C23": "1 N at 1.15 Å and 1 C at 1.43 to 1.44 Å (N–C–C 179°)", "C10, C14 and C24": "3 H at 1.09 Å and 1 C at 1.43 to 1.49 Å", "C13, C15 and C17": "2 N at 1.33 to 1.39 Å and 1 C at 1.39 to 1.49 Å", "O1": "1 H at 0.97 Å, 1 C at 1.41 Å and 1 Ag at 2.84 Å (C–O–Ag 122°)", "O2": "1 H at 0.97 Å and 1 C at 1.42 Å", "N1": "1 C at 1.15 Å and 2 Ag at 2.16 and 2.91 Å", "N2 and N5": "1 C at 1.29 Å, 1 N at 1.34 Å (C–N–N 120 to 123°) and 1 Ag at 2.38 to 2.41 Å", "N3, N4, N8 and N9": "2 C at 1.33 to 1.35 Å (117 to 119° apart) and 1 Ag at 2.41 to 2.44 Å", "N6": "1 C at 1.15 Å and 1 Ag at 2.19 Å (C–N–Ag 169°)", "N7 and N10": "1 N at 1.34 Å and 2 C at 1.38 to 1.46 Å", "H1, H2, H3, H4, H5, H6, H7, H8, H9, H10, H12, H13, H14, H15, H16, H17, H18, H19, H20, H21, H22, H23, H24, H25, H26, H27, H29 and H30": "1 C at 1.07 to 1.10 Å", "H11 and H28": "1 O at 0.97 Å, facing 1 F at 1.76 to 1.80 Å (O–H···F 166 to 167°)", "F1, F2, F3, F4, F5, F6, F7 and F8": "1 B at 1.40 to 1.42 Å"}, "shortest_distances_of_other_pairs_Å": {"Ag–C": 3.2, "Ag–Ag": 3.65}, "lowest_mixture_of_other_formulas": [{"formula": "NH4F", "space_group": "P-43m", "share_of_atoms": 0.516, "formation_energy_eV_per_atom": -0.962, "structure_is_from": "our own calculations"}, {"formula": "C", "share_of_atoms": 0.317}, {"formula": "NH4B3O5", "space_group": "C2/c", "share_of_atoms": 0.066, "formation_energy_eV_per_atom": -1.793, "structure_is_from": "the Materials Project"}, {"formula": "BNH3F3", "space_group": "Pbca", "share_of_atoms": 0.041, "formation_energy_eV_per_atom": -1.88, "structure_is_from": "the Materials Project"}, {"formula": "N2", "space_group": "P4_2/mnm", "share_of_atoms": 0.025, "formation_energy_eV_per_atom": -0.047, "structure_is_from": "the Materials Project"}, {"formula": "Ag", "share_of_atoms": 0.025}, {"formula": "BN", "space_group": "P6_3/mmc", "share_of_atoms": 0.01, "formation_energy_eV_per_atom": -1.409, "structure_is_from": "the Materials Project"}], "energy_above_that_mixture_meV_per_atom": 248}, "measured": ["Measured at 89 K: a = 7.918 Å, b = 8.328 Å, c = 12.571 Å, α = 80.11°, β = 77.31° and γ = 77.75° (Inorganic Chemistry, 2012; COD 4329042). The relaxed volume is 6.0% smaller. In the measured cell, the relaxed fractional coordinates put the farthest atom 0.87 Å from its measured place."], "notes_on_the_results": {"notes": ["DFT reaches this structure both by itself and after a learned potential has taken the relaxation's first steps. No distortion of lower symmetry was looked for, except any that an order of spins or orbitals brings, so the crystal may be unstable against one.", "The crystal's relaxation moved far from the starting structure.", "Its volume ends 6% smaller than in the measured structure from which it began. The calculation leaves out thermal and zero-point expansion.", "Through its 4 N, Ag1 shares a corner with 1 Ag (Ag–N–Ag 91°). Through its 1 O and 5 N, Ag2 shares a corner with 1 Ag (Ag–N–Ag 91°). Through its 4 F, each B shares no corner. That count leaves out C.", "The strongest bonds, judged by their lengths, form separate Ag₂C₂₅O₂N₁₀H₃₀ and BF₄ groups, and the shortest contact between those is H–F at 1.76 Å. Between atoms other than H it is O–F at 2.71 Å.", "The formation energy is relative to fcc Ag, α-rhombohedral B, graphite, O₂ molecules, N₂ molecules, H₂ molecules and F₂ molecules.", "The NH₄F in the mixture lies 11 meV per atom below a measured form, which is in space group P6_3mc (COD 2107259).", "No moments survive from a start with parallel spins.", "The band gap is indirect, from the zone-boundary point k = (0.5, 0.5, 0.5) to Γ. The least direct gap lies at the zone-boundary point k = (0, 0, 0.5). Here k is in the reciprocal axes of the conventional cell."]}, "run_times": {"relaxation_and_ground_state": ["The learned potential PET-MAD, first guess at the structure, which DFT may not use (79 atoms): 95 s on 4 vCPUs (AMD EPYC).", "r²SCAN+rVV10 single point, 2 runs (79 atoms, 18 k-points, spin-polarised): 50 to 53 s each on 16 vCPUs (Intel Xeon).", "r²SCAN+rVV10 relaxation, 5 runs (79 atoms): from 36 s (18 k-points, 2 steps) to 2.5 min (18 k-points, 17 steps) on 16 vCPUs, summing to 7.2 min.", "r²SCAN+rVV10 single point with band energies, 2 runs (79 atoms, 18 k-points): 60 s (bands at 51 k-points) and 75 s (bands at 95 k-points) on 16 vCPUs (Intel Xeon).", "Together these used 3.1 vCPU-hours."]}}